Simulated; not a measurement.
{"reaction": "SnCl4(SMe2) → SnCl4 + Me2S", "what": "Loss of SMe2 from tetrachloro(dimethyl sulfide)tin as a neutral molecule, in the gas", "ligands": {"SMe2": "dimethyl sulfide"}, "about": "Each species is calculated as one uncharged molecule in vacuum, in its lowest form found, whatever its form in a real solid, liquid or vapour. Molecules are chosen to fill series, and some have never been made.", "series": ["Loss of SMe2 from MCl4(SMe2) as a neutral molecule, in the gas", "Loss of L from SnCl4L as a neutral molecule, in the gas"], "method": {"program": "The DFT code, in Gaussian basis sets, with all electrons and scalar relativity (X2C).", "structures": "Shapes, conformers and spins were searched with the learned potential OrbMol-v2. The lowest few of each spin were then relaxed in PBE0-D3(BJ), which also gave the harmonic vibrations. That used x2c-TZVPPall on C and H, and the energies' basis on other atoms.", "energies": "Single points on those structures, each with a search for lower electronic states, in x2c-TZVPPall (quadruple zeta from K on) with added diffuse functions, and with no counterpoise correction. Open shells are unrestricted, and so is a singlet where that lowers it. Each species has the spin that is lowest in ωB97M-V, which is the main method. ωB97M(2) is a double hybrid.", "CCSD(T)": "On restricted Hartree–Fock orbitals, in x2c-TZVPPall, plus MP2's change on going to x2c-QZVPPall with added diffuse functions. Hf to Hg instead have cc-pwCVTZ-PP and cc-pwCVQZ-PP, with core potentials. The valence is correlated, with any shells just under it, and the rest is frozen. It isn't extrapolated to a complete basis.", "thermal_terms": "An ideal gas at 1 bar, of rigid rotors with PBE0-D3(BJ)'s unscaled harmonic vibrations. The entropy of modes under about 100 cm⁻¹ is damped by Grimme's formula. Only one conformer counts, so entropies and free energies of floppy molecules are rough. All the methods share these terms, and the spin–orbit shift.", "charges_and_bond_orders": "Intrinsic charges and spin populations come from the DFT code's own form of intrinsic atomic orbitals, and bond orders are Wiberg–Mayer indices in similar orbitals.", "spin_orbit_coupling": "Its shift is that of self-consistent two-component PBE0, in a triple-zeta basis with spin–orbit core potentials on heavy atoms. A light degenerate radical has its first-order lowering instead, and a free F, Cl or Br atom has its hydride's shift plus that lowering (an atom's from the DFT code's built-in PBE atom)."}, "check_against_measurements": "This reaction counts as unchecked, as the check had too few cases like it. On 25 measured binding enthalpies of neutral ligands (mostly CO on transition metals, and amines and ethers on group 13), ωB97M-V is off by a mean of 13 kJ/mol (12%), and misses the marks that were set beforehand.", "check_of_the_search": "Of 139 random reactions that were searched again, with 2.5 times the effort and other random starts, 0 of 263 species and 2 of 32 saddles came out over 4 kJ/mol lower. The largest fall in a barrier was 41 kJ/mol (13%). The reaction enthalpies moved by a mean of 0.1 kJ/mol (0.04%). That leaves out 1 whose repeat hadn't ended.", "products_less_reactants": {"enthalpy_at_298_K_kJ_per_mol": {"ωB97M-V": 46.2, "PBE0-D3(BJ)": 52.8, "r²SCAN-D4": 53.2, "ωB97M(2)": 44.6, "CCSD(T)": 42.4}, "agreement": "The 5 values agree on its sign. They span 11 kJ/mol, or 23% of ωB97M-V's.", "its_parts_kJ_per_mol": {"ωB97M-V electronic energy": 52.5, "spin–orbit shift": -0.1, "PBE0-D3(BJ) zero-point energy": -5.2, "heating to 298 K": -1.0}, "PBE0-D3(BJ)_entropy_at_298_K_J_per_mol_K": 151, "ωB97M-V_Gibbs_energy_at_1_bar_kJ_per_mol": {"298 K": 1, "500 K": -31, "700 K": -62}, "D3(BJ)_dispersion's_part_of_PBE0's_value_kJ_per_mol": 22.8}, "the_broken_bond_in_PBE0-D3(BJ)": {"ligand": "SMe2", "distances_Å": {"Sn–S": 2.739}, "bond_order": 0.39, "relaxed_force_constant_N_per_m": 45, "ligand's_intrinsic_charge_e": 0.29, "ligand's_Bader_charge_e": 0.18, "electronic_energy_to_part_the_unrelaxed_fragments_kJ_per_mol": 106, "their_relaxation_afterwards_kJ_per_mol": {"the rest": -45, "the ligand": -2}}, "ceilings_on_the_rate": {"method": "A rough ceiling, as no path was searched: the equilibrium constant, times the rate at which the two products would rejoin if every collision of hard spheres 5 Å across did so, and at most kT/h. A barrier to rejoining, a change of spin or the need to line up makes the real rate lower, perhaps by powers of ten. It's the forward rate alone, in the high-pressure limit, so a small molecule at a reactor's pressure can be far slower, and a surface far faster. The rates aren't checked against measurements, and an error of 10 kJ/mol changes one 8-fold at 300 °C. The methods share their entropies, whose error can be tenfold too, and isn't in the spread.", "200 °C": {"log10_of_the_rate_per_s": {"ωB97M-V": 12.7, "PBE0-D3(BJ)": 12.0, "r²SCAN-D4": 11.9, "ωB97M(2)": 12.9, "CCSD(T)": 13.0}, "spread_across_methods_in_powers_of_ten": 1.1, "at the cap that kT/h sets": ["CCSD(T)"], "in_ωB97M-V": {"set_by": "the products' parting", "ΔH_kJ_per_mol": 43, "log10_of_the_prefactor_of_exp(−ΔH/RT)_per_s": 17.5}}, "300 °C": {"log10_of_the_rate_per_s": {"ωB97M-V": 13.1, "PBE0-D3(BJ)": 13.0, "r²SCAN-D4": 12.9, "ωB97M(2)": 13.1, "CCSD(T)": 13.1}, "spread_across_methods_in_powers_of_ten": 0.2, "at the cap that kT/h sets": ["ωB97M-V", "ωB97M(2)", "CCSD(T)"]}, "400 °C": "In every method it's at the cap that kT/h sets, 10^13.1 per s, so the energies don't limit it."}, "species": [{"species": "SnCl4(SMe2)", "name": "tetrachloro(dimethyl sulfide)tin", "formula": "C2H6Cl4SSn", "spin": "singlet", "starts_relaxed": {"by the learned potential": 40, "by DFT, until clearly higher": 2}, "in_PBE0-D3(BJ)": {"bonds_to_the_centre": [{"ligand": "Cl", "count": 4, "distances_Å": {"Sn–Cl": 2.33}, "bond_order": 0.78, "relaxed_force_constant_N_per_m": 211, "ligand's_intrinsic_charge_e": -0.38}, {"ligand": "SMe2", "count": 1, "distances_Å": {"Sn–S": 2.739}, "bond_order": 0.39, "relaxed_force_constant_N_per_m": 45, "ligand's_intrinsic_charge_e": 0.29}], "angles_degrees": {"Cl–Sn–Cl": [97, 98, 117, 121], "Cl–Sn–S": [81, 86, 176]}, "centre's_charge_e": {"intrinsic": 1.22, "Bader": 2.05}, "dipole_moment_D": 6.29, "highest_filled_level_eV": -8.15, "orbital_gap_eV": 5.3, "zero_point_energy_kJ_per_mol": 216.8, "entropy_at_298_K_J_per_mol_K": 495, "strongest_harmonic_infrared_bands_[cm⁻¹,km/mol]": [[162, 24], [367, 137], [376, 67], [995, 18], [1463, 18]], "atoms_Å": "Sn 0.000 0.000 0.000; Cl -2.050 1.008 0.459; Cl 1.074 1.883 -0.862; Cl -0.797 -1.678 -1.412; Cl 0.534 -0.619 2.190; C 3.583 -0.368 0.375; S 2.384 -1.146 -0.709; C 2.309 -2.791 0.001; H 4.550 -0.851 0.240; H 3.256 -0.439 1.411; H 3.649 0.676 0.076; H 1.539 -3.335 -0.543; H 3.272 -3.281 -0.135; H 2.048 -2.734 1.057"}}, {"species": "SnCl4", "name": "tin tetrachloride", "formula": "Cl4Sn", "spin": "singlet", "starts_relaxed": {"by the learned potential": 16, "by DFT, until clearly higher": 3}, "in_PBE0-D3(BJ)": {"bonds_to_the_centre": [{"ligand": "Cl", "count": 4, "distances_Å": {"Sn–Cl": 2.289}, "bond_order": 0.85, "relaxed_force_constant_N_per_m": 251, "ligand's_intrinsic_charge_e": -0.33}], "angles_degrees": {"Cl–Sn–Cl": [109, 110]}, "centre's_charge_e": {"intrinsic": 1.31, "Bader": 2.07}, "dipole_moment_D": 0.0, "highest_filled_level_eV": -9.78, "orbital_gap_eV": 6.59, "zero_point_energy_kJ_per_mol": 12.7, "entropy_at_298_K_J_per_mol_K": 364, "strongest_harmonic_infrared_bands_[cm⁻¹,km/mol]": [[123, 30], [403, 194]], "atoms_Å": "Sn 0.000 0.000 0.000; Cl -1.517 -1.010 -1.386; Cl 2.059 0.006 -1.000; Cl -0.657 2.154 0.410; Cl 0.115 -1.151 1.976"}}, {"species": "Me2S", "name": "dimethyl sulfide", "formula": "C2H6S", "smiles": "CSC", "spin": "singlet"}], "run_times": ["search over shapes, conformers and spins, with the learned potential OrbMol-v2, 3 runs (5 to 14 atoms): 14 to 68 s each on 4 vCPUs (AMD EPYC).", "PBE0-D3(BJ) relaxations and vibrations, in the DFT code (14 atoms): 412 s on 8 vCPUs (AMD EPYC).", "single points in four functionals, with PBE0's charges and bond orders, in the DFT code (14 atoms): 156 s on 8 vCPUs (AMD EPYC).", "PBE0-D3(BJ) relaxations and vibrations, in the DFT code, 2 runs (5 to 9 atoms): 12 to 192 s each on 4 vCPUs (AMD EPYC).", "single points in four functionals, with PBE0's charges and bond orders, in the DFT code, 2 runs (5 to 9 atoms): 29 s each on 4 vCPUs (AMD EPYC).", "PBE0 single points without and with spin–orbit coupling, in the DFT code (14 atoms): 22 s on 8 vCPUs (AMD EPYC).", "CCSD(T) in a triple-zeta basis, and MP2 in a quadruple-zeta one, in the DFT code (14 atoms): 490 s on 16 vCPUs (AMD EPYC).", "PBE0 single points without and with spin–orbit coupling, in the DFT code, 2 runs (5 to 9 atoms): 4 to 7 s each on 4 vCPUs (AMD EPYC).", "CCSD(T) in a triple-zeta basis, and MP2 in a quadruple-zeta one, in the DFT code, 2 runs (5 to 9 atoms): 10 to 21 s each on 8 vCPUs (AMD EPYC).", "PBE0-D3(BJ) single points of the two unrelaxed fragments, in the DFT code (5 atoms): 13 s on 4 vCPUs (AMD EPYC)."]}